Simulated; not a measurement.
{"formula": "Gd6NiCl10", "space_group": "P-1", "property": "band gap", "method": {"name": "HSE06, without phonons or spin–orbit coupling", "program": "dft", "known_error": "In our tests on eight compounds of Cr, Fe, Co or Ni without moments, HSE06's gap was always wider than the measured one, by 0.5 to 2.3 eV, about as much as it lay above plain r²SCAN's."}, "notes": ["If this gap lies between the filled and the empty d levels of Ni, HSE06 may overstate it, since in pyrite it sets such levels over 1 eV farther apart than GW does (Zhang and Jiang, 2021, Front. Chem. 9, 747972).", "HSE06 with spin–orbit coupling isn't set up here for magnets.", "Coordinates of k are in the reciprocal axes of the conventional cell.", "The remaining notes are on the crystal's structure and ground state.", "r²SCAN+rVV10 can choose the wrong magnetic order, or give one to a crystal that really has none."], "structure": {"cell": {"a": 7.04, "b": 8.78, "c": 8.751, "alpha": 110.89, "beta": 97.14, "gamma": 107.52}, "sites": [["Gd", "2i", 0.0158, 0.6828, 0.8878], ["Gd", "2i", 0.1325, 0.0458, 0.7484], ["Gd", "2i", 0.3782, 0.1525, 0.1992], ["Ni", "1a", 0, 0, 0], ["Cl", "2i", 0.0949, 0.3699, 0.834], ["Cl", "2i", 0.1922, 0.7276, 0.6318], ["Cl", "2i", 0.2603, 0.0751, 0.4598], ["Cl", "2i", 0.3844, 0.4802, 0.2842], ["Cl", "2i", 0.4445, 0.8248, 0.0764]], "relaxed_in": "r²SCAN+rVV10", "starting_structure": "a guess, made by putting other elements into another crystal's structure, and relaxing or resizing it with learned potentials"}, "values": {"band_gap_eV": 0.89, "gap_type": "indirect", "valence_top_at": "zone-boundary point k = (0.5, 0, 0)", "conduction_bottom_at": "zone-boundary point k = (0.5, −0.5, 0)", "least_direct_gap_eV": 1.04, "least_direct_gap_at": "zone-boundary point k = (0.5, 0, 0)", "band_gap_with_spin_orbit_eV": null}, "ground_state": {"method": "r²SCAN+rVV10", "program": "dft", "energy_above_hull_meV_per_atom": 5, "band_gap_eV": 0.57, "magnetic_order": "antiferromagnetic"}, "run_times": {"this_property": ["HSE06 single point with band energies, 2 runs (17 atoms, 16 k-points, bands at 4 k-points, spin-polarised): 83 s to 2.5 min each on 16 vCPUs (AMD EPYC).", "PBEsol+U single point, 2 runs (17 atoms, 8 k-points, spin-polarised): 22 to 46 s each on 4 vCPUs (Intel Xeon).", "PBEsol+U search for the lowest filling of the orbitals (17 atoms, 8 k-points, spin-polarised, light settings): 80 s on 4 vCPUs (Intel Xeon).", "Together these used 73 vCPU-minutes."]}}